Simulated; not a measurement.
{"formula": "Hg0.257Zn0.743Te", "space_group": "F-43m", "property": "random alloy", "of": {"alloy": "Hg1-xZnxTe", "x": 0.743}, "method": {"name": "r²SCAN+rVV10 on a special quasirandom cell of 70 atoms, at 0 K and without the entropy of mixing; the gap is HSE06's without spin–orbit coupling, self-consistent on one k-point, plus what a dense mesh adds in the end members, and with degenerate band edges averaged", "program": "The DFT code, and icet 4.0 for the arrangement", "known_error": "In our tests on 14 alloys of tetrahedral semiconductors, the gap (with spin–orbit coupling, where that was calculated) was on average 0.2 eV narrower than the measured one (mostly at low temperature); outside the nitrides the bowing was on average 0.1 eV off, and usually too small; and six alloys' interaction parameters lay on average 0.03 eV from those fitted to phase diagrams, usually above."}, "notes": ["The gap with spin–orbit coupling is HSE06's, less the 0.27 eV that the coupling takes from the end members' gaps in r²SCAN+rVV10, in proportion.", "HgTe's gap counts as negative, since its bands are inverted.", "The distances are means over each shared site's 4 nearest atoms.", "The formation energy is relative to solid Hg, hcp Zn and trigonal Te.", "Our list of phases has no other structure of this formula, so none was compared."], "structure": {"cell": {"a": 6.191}, "sites": [[{"Hg": 0.257, "Zn": 0.743}, "4a", 0, 0, 0], ["Te", "4c", 0.25, 0.25, 0.25]], "relaxed_in": "r²SCAN+rVV10", "starting_structure": "one between the relaxed HgTe and ZnTe, both begun in the structure of HgTe, which is a measured one from the Crystallography Open Database"}, "values": {"band_gap_eV": 1.58, "band_gap_with_spin_orbit_eV": 1.31, "gap_type": "direct", "valence_top_at": "Γ", "conduction_bottom_at": "Γ", "bowing_at_this_x_eV": 0.64, "end_members_gaps_in_this_structure_eV": {"HgTe": -0.09, "ZnTe": 2.32}, "mixing_energy_meV_per_atom": 7.5, "interaction_parameter_eV_per_shared_site": 0.078, "formation_energy_eV_per_atom": -0.431, "density_g_per_cm3": 6.38, "volume_Å3_per_atom": 29.66, "volume_above_vegards_law_percent": -0.3, "mean_nearest_neighbour_distances_Å": {"Hg–Te": 2.8, "Zn–Te": 2.64}}, "ground_state": {"method": "r²SCAN+rVV10", "program": "dft", "energy_above_hull_meV_per_atom": 7}, "notes_on_the_results": {"notes": ["The structure is the supercell's average, in HgTe's symmetry, and the atoms lie up to 0.27 Å from its sites. A learned potential took the relaxation's first steps, and DFT finished it."]}, "run_times": {"this_property": ["r²SCAN+rVV10 single point, 8 runs (2 atoms): from 4 s (9×9×9 k-mesh, light settings) to 38 s (9×9×9 k-mesh, spin-polarised, light settings) on 4 vCPUs (Intel Xeon), summing to 90 s.", "r²SCAN+rVV10 relaxation, 3 runs (2 atoms): from 5 s (6×6×6 k-mesh, 4 steps) to 98 s (11×11×11 k-mesh, 7 steps) on 4 vCPUs, summing to 1.9 min.", "r²SCAN+rVV10 relaxation (70 atoms, 2×2×2 k-mesh, 4 steps): 12 min on 16 vCPUs (Intel Xeon).", "r²SCAN+rVV10 single point with band energies, 7 runs (2 atoms): from 2 s (6×6×6 k-mesh, bands at 45 k-points) to 19 s (9×9×9 k-mesh, bands at 108 k-points) on 4 vCPUs, summing to 49 s.", "r²SCAN+rVV10 single point with band energies (70 atoms, 1 k-point, bands at 5 k-points): 2.8 min on 16 vCPUs (AMD EPYC).", "r²SCAN+rVV10 single point with density of states (2 atoms, 2,000 k-points): 17 s on 4 vCPUs (Intel Xeon).", "r²SCAN+rVV10+SOC single point with density of states (2 atoms, 2,000 k-points): 9 s on 16 vCPUs (Intel Xeon).", "r²SCAN+rVV10+SOC single point with band energies, 3 runs (2 atoms): from 12 s (35 k-points, bands at 5 k-points) to 50 s (2,000 k-points, bands at 8 k-points) on 4 vCPUs (Intel Xeon), summing to 76 s.", "The learned potential PET-MAD, first guess at the structure, which DFT may not use (2 atoms): 9 s on 4 vCPUs (Intel Xeon).", "The learned potential PET-MAD, relaxations of the shaken end members, with the choice of their supercell (70 atoms): 25 s on 4 vCPUs (Intel Xeon).", "HSE06 single point with band energies, 4 runs (2 atoms, bands at 5 k-points): from 8 s (35 k-points) to 25 s (6×6×6 k-mesh) on 16 vCPUs (AMD EPYC), summing to 58 s.", "icet and the learned potential PET-MAD, search for a special quasirandom structure, and its relaxation to start DFT from (70 atoms): 21 s on 4 vCPUs (AMD EPYC).", "HSE06 single point with unfolded bands (70 atoms, 1 k-point, bands at 2 k-points): 20 min on 32 vCPUs (Intel Xeon).", "Together these used 16 vCPU-hours.", "Of these, the runs added for a random alloy's supercell used 15 vCPU-hours.", "Its runs, timed or not, include those on its pure end members."]}}